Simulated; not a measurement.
{"formula": "Y3Ni2In3", "space_group": "P-62m", "property": "surface energy and work function", "of": {"face": "(1 1 -2 0)", "terminations": ["2 Y, with In at 0.21 Å beneath it as cut", "Y, with 2 Ni at 0.60 Å beneath it as cut"]}, "method": {"name": "r²SCAN on a slab", "program": "dft", "known_error": "In our r²SCAN tests, work functions were 0.2 eV too low on average and up to 0.7 (37 faces of 16 crystals), and five elements' mean surface energies within 21% of measurement; compounds' are untested."}, "notes": ["The slab has no spin, so any moment that Ni would take up at the face is left out.", "The surface stress is rough: in our test on one face of a metal, it went from 0.8 to 1.9 N/m with the mesh and the thickness.", "The cut breaks 17.0 Y–In (3.28 Å), 8.5 Y–Ni (2.89 Å), 4.2 In–In (3.08 Å) and 4.2 Ni–In (2.91 Å) bonds per nm², for the two new faces together.", "The slab's two sides differ, so its energy and stress are their means, and any pair of numbers is in the order of the terminations.", "The slab is bare and stoichiometric. A learned potential (PET-OMat) chose its cut and starting positions, from which r²SCAN relaxed it, with its middle held. A reconstruction may have been missed, and no other thickness was tried."], "values": {"mean_surface_energy_J_per_m2": 1.27, "work_function_eV": [3.38, 3.64], "mean_tensile_surface_stress_averaged_over_directions_N_per_m": 0.8, "outer_atoms_move_out_from_slab_middle_A": [{"Y": -0.18}, {"Y": -0.11}]}, "structure": {"cell": {"a": 7.466, "c": 3.646}, "sites": [["Y", "3f", 0.4199, 0, 0], ["Ni", "2d", "1/3", "2/3", 0.5], ["In", "3g", 0.7617, 0, 0.5]], "relaxed_in": "r²SCAN", "starting_structure": "a calculated one from the Alexandria database", "slab": {"atoms": 24, "thickness_A": 11.2, "surface_cell": {"a": 3.65, "b": 12.93, "gamma": 90.0}}}, "ground_state": {"method": "r²SCAN", "program": "dft", "energy_above_hull_meV_per_atom": 48, "magnetic_order": "none"}, "notes_on_the_results": {"notes": ["Another cut of this face gives 1.25 J/m², as the mean of its two sides."]}, "run_times": {"this_property": ["The learned potential PET-OMat, first guess at the structure, which DFT may not use (8 atoms): 7 s on 4 vCPUs (Intel Xeon).", "The learned potential PET-OMat, screening and relaxations of candidate slabs, 3 runs (at most 112 atoms): from 37 s (1 face) to 2.1 min (9 faces) on 16 vCPUs, summing to 3.7 min.", "r²SCAN relaxation in a fixed cell, 6 runs (cell with vacuum): from 20 s (16 atoms, 50 k-points, 5 steps) to 4.2 min (64 atoms, 15 k-points, 6 steps) on 16 vCPUs (AMD EPYC), summing to 7.2 min.", "r²SCAN single point, 8 runs: from 28 s (16 atoms, 120 k-points, cell with vacuum) to 7.5 min (64 atoms, 28 k-points, cell with vacuum) on 16 vCPUs, summing to 14 min.", "r²SCAN single point, 3 runs (8 atoms): from 2.4 min (1,225 k-points) to 2.5 min (1,350 k-points) on 4 vCPUs (Intel Xeon), summing to 7.3 min.", "Together these used 7.0 vCPU-hours.", "These runs were for 6 cuts of its faces together."]}}